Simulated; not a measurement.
{"formula": "Ag2W2O7", "space_group": "C2/m", "property": "orbital make-up of the electronic states", "method": {"name": "r²SCAN, with Löwdin's projections of the states", "program": "our DFT code", "known_error": "In our tests on 61 crystals, our DFT code and VASP agreed within 0.05 eV on a centre and 1 point on a share nine times in ten, but another choice of orbitals often changes a share by 10 to 60% of itself, and typically moves a centre by 0.1 eV, or by 0.3 for an early metal's d and 0.7 for a metal's p."}, "notes": ["Our DFT code projects the states on free atoms' orbitals, made orthogonal by Löwdin's method, and our own script averages over energy, so counts and shares are approximate.", "A shell's centre is the mean energy of the middle 80% of its filled states, over all its element's atoms, and its marks are the means around their 10% and 90% points. Its count includes its share of the bonds, so a formally empty shell has one too.", "What a shell has below the lowest energy that is counted, as in the 2s bands of N, O and F, is left out, so its count can be short.", "Energies are from the valence-band top, and states are counted down to −12 eV. A shell may have gaps between its marks, so its centre is a mean and needn't be a level. Weight in a distant band can pull a mark far out, and the centre too.", "The shares of the highest filled and the lowest empty state are means over any states that are degenerate with them. Those within 0.3 eV can differ, since a flatter band nearby can outweigh that state.", "The rest of the states lies in shells that aren't named, such as most elements' outer s, or in no orbital, as between the atoms. Most metals' empty p shells aren't projected on, so their neighbours' counts and shares take in part of that weight.", "These states are calculated without spin–orbit coupling, which would split W 5d.", "The remaining notes are on the crystal's structure and ground state.", "r²SCAN puts Cu's and Ag's filled d levels too high, so such a compound's gap is typically 0.8 to 1.5 eV too narrow, and can close."], "caution": "The crystal's structure or ground state is in some doubt; see the notes after the results.", "structure": {"cell": {"a": 6.601, "b": 8.959, "c": 6.032, "beta": 101.44}, "sites": [["Ag", "4g", 0, 0.3231, 0], ["W", "4i", 0.2519, 0, 0.3997], ["O", "2c", 0, 0, 0.5], ["O", "4i", 0.4322, 0, 0.6751], ["O", "8j", 0.2252, 0.1632, 0.2349]], "relaxed_in": "r²SCAN", "starting_structure": "a calculated one from the Alexandria database"}, "values": {"filled_shells": {"Ag 4d": {"electrons_per_atom": 9.9, "centre_eV": -1.32, "lower_mark_eV": -3.4, "upper_mark_eV": -0.4}, "W 5d": {"electrons_per_atom": 3.1, "centre_eV": -5.18, "lower_mark_eV": -6.6, "upper_mark_eV": -2.2}, "O 2p": {"electrons_per_atom": 4.8, "centre_eV": -3.77, "lower_mark_eV": -5.9, "upper_mark_eV": -1.5}}, "shares_within_0.3_eV_of_the_valence_band_top_percent": {"Ag 4d": 63, "O 2p": 32, "W 5d": 2, "the rest": 3}, "shares_within_0.3_eV_of_the_conduction_band_bottom_percent": {"W 5d": 67, "O 2p": 21, "Ag 4d": 1, "the rest": 10}, "shares_of_the_highest_filled_state_percent": {"Ag 4d": 59, "O 2p": 37, "W 5d": 1, "the rest": 3}, "shares_of_the_lowest_empty_state_percent": {"W 5d": 70, "O 2p": 18, "Ag 4d": 1, "the rest": 10}}, "ground_state": {"method": "r²SCAN", "program": "our DFT code", "energy_above_hull_meV_per_atom": 66, "magnetic_order": "none"}, "notes_on_the_results": {"notes": ["The remaining notes are on the crystal's structure and ground state.", "The crystal lies 66 meV per atom above another structure of this formula, a measured one (COD 4027815) in space group P-1."]}, "run_times": {"this_property": ["Our DFT code, r²SCAN single point with density of states (11 atoms, 5×5×5 k-mesh, 1,210-point k-mesh for the density of states): 18 s on 16 vCPUs (AMD EPYC)."]}}